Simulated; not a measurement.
{"formula": "Ba2MgAg3Al4", "space_group": "P-4m2", "property": "orbital make-up of the electronic states", "method": {"name": "r²SCAN, with Löwdin's projections of the states", "program": "our DFT code", "known_error": "In our tests on 61 crystals, our DFT code and VASP agreed within 0.05 eV on a centre and 1 point on a share nine times in ten, but another choice of orbitals often changes a share by 10 to 60% of itself, and typically moves a centre by 0.1 eV, or by 0.3 for an early metal's d and 0.7 for a metal's p."}, "notes": ["Our DFT code projects the states on free atoms' orbitals, made orthogonal by Löwdin's method, and our own script averages over energy, so counts and shares are approximate.", "A shell's centre is the mean energy of the middle 80% of its filled states, over all its element's atoms, and its marks are the means around their 10% and 90% points. Its count includes its share of the bonds, so a formally empty shell has one too.", "Energies are from the Fermi level, and states are counted down to −12 eV, or −17 for Ba 5p and Al 3p. A shell may have gaps between its marks, so its centre is a mean and needn't be a level. Weight in a distant band can pull a mark far out, and the centre too.", "Densities of states are of both spins, and are converged to about 5%, except beside narrow peaks and in dips. Those at the Fermi level are averaged over about 0.1 eV, so beside a steep edge they take in its tail.", "The rest of the states lies in shells that aren't named, such as most elements' outer s, or in no orbital, as between the atoms. Most metals' empty p shells aren't projected on, so their neighbours' counts and shares take in part of that weight.", "The empty d shell of Ba is projected on for the shares, and not for the counts.", "The d shell of Ba is wide enough to take in part of the neighbours' states, so its weight at the Fermi level can be too high.", "These states are calculated without spin–orbit coupling, which would split Ba 5p."], "structure": {"cell": {"a": 4.628, "c": 11.404}, "sites": [["Ba", "2g", 0, 0.5, 0.2556], ["Mg", "1a", 0, 0, 0], ["Ag", "1b", 0.5, 0.5, 0], ["Ag", "2g", 0, 0.5, 0.6213], ["Al", "1c", 0.5, 0.5, 0.5], ["Al", "1d", 0, 0, 0.5], ["Al", "2g", 0, 0.5, 0.8624]], "relaxed_in": "r²SCAN", "starting_structure": "a calculated one from the Alexandria database"}, "values": {"filled_shells": {"Ba 5p": {"electrons_per_atom": 6.0, "centre_eV": -13.37, "lower_mark_eV": -13.5, "upper_mark_eV": -12.7}, "Ag 4d": {"electrons_per_atom": 9.8, "centre_eV": -5.17, "lower_mark_eV": -5.8, "upper_mark_eV": -4.4}, "Al 3p": {"electrons_per_atom": 2.7, "centre_eV": -1.91, "lower_mark_eV": -5.9, "upper_mark_eV": -0.2}}, "states_at_the_fermi_level_per_eV_per_atom": 0.63, "mean_states_per_eV_per_atom_in_ranges_from_the_fermi_level": {"−1.5 to 0 eV": 0.53, "−0.3 to 0 eV": 0.75, "0 to 0.3 eV": 0.56, "0 to 1.5 eV": 0.41}, "shares_at_the_fermi_level_percent": {"Al 3p": 59, "Ba 5d": 26, "Ag 4d": 3, "the rest": 12}, "states_at_the_fermi_level_per_eV_per_atom_of_its_element": {"Ba 5d": 0.81, "Ag 4d": 0.069, "Al 3p": 0.93}}, "ground_state": {"method": "r²SCAN", "program": "our DFT code", "energy_above_hull_meV_per_atom": 107, "magnetic_order": "none"}, "notes_on_the_results": {"notes": ["Within 1.5 eV of the Fermi level the density of states, per eV and atom and averaged over about 0.1 eV, is highest (0.81) at −0.20 eV. It stays above half of that from −1.23 to +0.58 eV. Within 1.5 eV of the Fermi level it is lowest (0.26) at the upper end of that range."]}, "run_times": {"this_property": ["Our DFT code, r²SCAN single point with density of states, 2 runs (10 atoms, 192 k-points, 1,176-point k-mesh for the density of states): 21 to 38 s each on 16 vCPUs.", "Of these, the runs added for the analysis of the shells (methods run: r²SCAN) used 10 vCPU-minutes.", "Of these, the runs added for the analysis of the Fermi level (methods run: r²SCAN) used 5.6 vCPU-minutes.", "A calculation may also rest on runs that weren't added for it."]}}